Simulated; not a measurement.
{"formula": "Zn3WN4", "space_group": "Pmn2_1", "property": "orbital make-up of the electronic states", "method": {"name": "r²SCAN, with Löwdin's projections of the states", "program": "our DFT code", "known_error": "In our tests on 61 crystals, our DFT code and VASP agreed within 0.05 eV on a centre and 1 point on a share nine times in ten, but another choice of orbitals often changes a share by 10 to 60% of itself, and typically moves a centre by 0.1 eV, or by 0.3 for an early metal's d and 0.7 for a metal's p."}, "notes": ["Our DFT code projects the states on free atoms' orbitals, made orthogonal by Löwdin's method, and our own script averages over energy, so counts and shares are approximate.", "A shell's centre is the mean energy of the middle 80% of its filled states, over all its element's atoms, and its marks are the means around their 10% and 90% points. Its count includes its share of the bonds, so a formally empty shell has one too.", "What a shell has below the lowest energy that is counted, as in the 2s bands of N, O and F, is left out, so its count can be short.", "In our tests against measurement (in arXiv:1505.05245 and arXiv:2007.11150), r²SCAN put the d states of Zn and Cd 1.6 to 3.2 eV too high.", "Energies are from the valence-band top, and states are counted down to −12 eV, or −17 for Zn 3d. A shell may have gaps between its marks, so its centre is a mean and needn't be a level. Weight in a distant band can pull a mark far out, and the centre too.", "The shares of the highest filled and the lowest empty state are means over any states that are degenerate with them. Those within 0.3 eV can differ, since a flatter band nearby can outweigh that state.", "The rest of the states lies in shells that aren't named, such as most elements' outer s, or in no orbital, as between the atoms. At the lowest empty state it is so large that the named shells are a poor description. Most metals' empty p shells aren't projected on, so their neighbours' counts and shares take in part of that weight.", "These states are calculated without spin–orbit coupling, which would split W 5d.", "The remaining notes are on the crystal's structure and ground state.", "The gap in r²SCAN is typically 20 to 30% too narrow, by our tests."], "structure": {"cell": {"a": 6.514, "b": 5.635, "c": 5.308}, "sites": [["Zn", "2a", 0, 0.1676, 0], ["Zn", "4b", 0.2486, 0.3324, 0.4992], ["W", "2a", 0, 0.83, 0.4999], ["N", "2a", 0, 0.1433, 0.6162], ["N", "2a", 0, 0.8292, 0.1496], ["N", "4b", 0.2366, 0.6735, 0.6158]], "relaxed_in": "r²SCAN", "starting_structure": "a calculated one from the Materials Project"}, "values": {"filled_shells": {"Zn 3d": {"electrons_per_atom": 10.0, "centre_eV": -5.45, "lower_mark_eV": -6.2, "upper_mark_eV": -3.6}, "W 5d": {"electrons_per_atom": 3.6, "centre_eV": -3.87, "lower_mark_eV": -6.2, "upper_mark_eV": -1.6}, "N 2p": {"electrons_per_atom": 4.5, "centre_eV": -2.91, "lower_mark_eV": -6.0, "upper_mark_eV": -0.6}}, "shares_within_0.3_eV_of_the_valence_band_top_percent": {"N 2p": 82, "Zn 3d": 12, "W 5d": 1, "the rest": 4}, "shares_within_0.3_eV_of_the_conduction_band_bottom_percent": {"W 5d": 51, "N 2p": 19, "Zn 3d": 1, "the rest": 29}, "shares_of_the_highest_filled_state_percent": {"N 2p": 84, "Zn 3d": 12, "W 5d": 1, "the rest": 3}, "shares_of_the_lowest_empty_state_percent": {"N 2p": 5, "W 5d": 3, "the rest": 92}}, "ground_state": {"method": "r²SCAN", "program": "our DFT code", "energy_above_hull_meV_per_atom": 0, "magnetic_order": "none"}, "run_times": {"this_property": ["Our DFT code, r²SCAN single point with density of states (16 atoms, 100 k-points, 990-point k-mesh for the density of states): 35 s on 16 vCPUs (AMD EPYC)."]}}